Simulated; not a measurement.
{"formula": "FeNiB", "space_group": "Pnma", "property": "plasma frequency and Fermi velocity", "method": {"name": "r²SCAN", "program": "The DFT code and BoltzTraP2 26.3.1", "known_error": "In our tests on 28 metals, its plasma frequencies missed the measured ones by 13% in the median and were mostly too high, most of all in the magnets Fe and FeSn, at 1.7 and 2.6 times the measured."}, "notes": ["BoltzTraP2 interpolated the bands from 2097 irreducible k-points. The sums over the Fermi surface are at 300 K, without spin–orbit coupling. The plasma frequency is Drude's, unscreened. All electrons are taken to have one mean free path λ, which isn't calculated. Correlations that make electrons heavier are left out.", "These are the figures of the magnetic order that is given, and can change much with that order.", "The remaining notes are on the crystal's structure and ground state.", "r²SCAN puts the magnetic metals Cr, Fe and Co too low in energy beside many of their compounds, so one that has been made can seem unstable, most of all where that element is among its competing phases.", "r²SCAN can give a metal moments that are too large, or that the real one lacks, and can choose the wrong order."], "structure": {"cell": {"a": 5.522, "b": 3.096, "c": 6.334}, "sites": [["Fe", "4c", 0.0255, 0.25, 0.1646], ["Ni", "4c", 0.146, 0.25, 0.5633], ["B", "4c", 0.2667, 0.25, 0.8687]], "relaxed_in": "r²SCAN", "starting_structure": "a calculated one from the Open Quantum Materials Database"}, "values": {"plasma_frequency_eV": 3.48, "rms_fermi_velocity_1e5_m_per_s": 3.34, "resistivity_times_mean_free_path_1e-16_ohm_m2": 18.3, "lowest_plasma_frequency_eV": 2.85, "highest_plasma_frequency_eV": 3.95, "resistivity_times_mean_free_path_along_best_axis_1e-16_ohm_m2": 14.4, "resistivity_times_mean_free_path_along_worst_axis_1e-16_ohm_m2": 26.1, "spin_polarisation_of_current_percent": 74}, "ground_state": {"method": "r²SCAN", "program": "dft", "energy_above_hull_meV_per_atom": 7, "magnetic_order": "ferromagnetic"}, "notes_on_the_results": {"notes": ["The plasma frequency is 3.95 eV along b, 3.56 along a and 2.85 along c, with a root mean square of 3.48.", "The resistivity times λ is 14.4 × 10⁻¹⁶ Ω m² along b, 17.8 along a and 26.1 along c, with a harmonic mean of 18.3.", "The mean plasma frequency is 3.25 eV for the majority spin and 1.25 eV for the minority spin, which add in squares. In these sums the two spins have 0.10 and 0.27 states per eV and atom, with root-mean-square velocities of 5.96 and 1.41 × 10⁵ m/s. With one relaxation time, the current's spin polarisation is 74%, in favour of the majority spin."]}, "run_times": {"this_property": ["r²SCAN single point with band energies, 12 runs (12 atoms, 840 k-points, spin-polarised): from 14 s (bands at 420 k-points) to 35 s (bands at 320 k-points) on 16 vCPUs (AMD EPYC), summing to 4.3 min.", "BoltzTraP2, band interpolation and Boltzmann transport, 4 runs (12 atoms, 13 bands): from 13 s (792 irreducible k-points) to 34 s (2,097 irreducible k-points) on 4 vCPUs (AMD EPYC), summing to 80 s.", "Together these used 74 vCPU-minutes."]}}